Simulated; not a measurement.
{"formula": "Fe3NiP8", "space_group": "P2/m", "property": "magnetic moments under pressure", "method": {"name": "r²SCAN, from cells of slightly less and more volume with the shape and atoms relaxed, at 0 K", "program": "dft", "known_error": "In our tests of r²SCAN on three strongly magnetic metals, the net moment's fall with pressure was within 12% of the measured one in two of them, but three times too small in YFe₂, and in 29 crystals whose d ln m/d ln V was 1 or more, another meta-GGA found no magnetic order in half, and typically differed by a factor of two in the rest."}, "notes": ["The remaining notes are on the crystal's structure and ground state.", "r²SCAN puts the magnetic metals Cr, Fe and Co too low in energy beside many of their compounds, so one that has been made can seem unstable, most of all where that element is among its competing phases.", "r²SCAN can give a metal moments that are too large, or that the real one lacks, and can choose the wrong order."], "caution": "The crystal's structure or ground state is in some doubt; see the notes after the results.", "structure": {"cell": {"a": 4.892, "b": 2.81, "c": 11.228, "beta": 89.96}, "sites": [["Fe", "1a", 0, 0, 0], ["Fe", "2n", 0.5, 0.5, 0.7488], ["Ni", "1c", 0, 0, 0.5], ["P", "2m", 0.1743, 0, 0.6894], ["P", "2m", 0.1767, 0, 0.1842], ["P", "2n", 0.327, 0.5, 0.9346], ["P", "2n", 0.3322, 0.5, 0.4331]], "relaxed_in": "r²SCAN", "starting_structure": "a guess, made by putting other elements into another crystal's structure, and relaxing or resizing it with learned potentials"}, "values": {"log_moment_slope_with_log_volume": 2.37, "hydrostatic_bulk_modulus_GPa": 167}, "ground_state": {"method": "r²SCAN", "program": "dft", "energy_above_hull_meV_per_atom": 16, "magnetic_order": "antiferromagnetic", "kind_of_order_is_decided_in_this_method": false}, "notes_on_the_results": {"notes": ["With 2% less and more volume (steps of 0.02 in ln V), and the shape and atoms relaxed, in the same magnetic order, the pressure changes by +3.48 and −3.18 GPa, which is a bulk modulus of 167 GPa. Each 1% of volume changes a by 0.18%, b by 0.53% and c by 0.29%, and the angles too.", "The integral of the spin density's size, which is 0.13 μB per atom, changes by −4.53% when squeezed and by +4.93% when stretched, so d ln m/d ln V is 2.37.", "The remaining notes are on the crystal's structure and ground state.", "The magnetic order is undecided, since the lowest states are too close to rank with confidence."]}, "run_times": {"this_property": ["r²SCAN relaxation in a fixed cell, 7 runs (12 atoms, 546 k-points, spin-polarised): from 41 s (3 steps) to 59 s (5 steps) on 16 vCPUs (AMD EPYC), summing to 5.7 min."]}}